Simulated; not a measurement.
{"formula": "Ti2VMn5B2", "space_group": "P4/mbm", "property": "electric field gradients and quadrupole couplings", "method": {"name": "r²SCAN", "program": "dft", "known_error": "In our tests on 74 crystals, none a known magnet or with a U, 83 quadrupole couplings lay typically 10% from the measured ones, but small ones can be far off, and in four salts with nearly degenerate d orbitals Fe's Mössbauer splittings were mostly 1.6 to 3 times too large."}, "notes": ["The gradients are for atoms at rest. Vzz is the tensor's principal value of largest size. A coupling is the size of eQVzz/h, for the isotope's tabulated quadrupole moment Q (Stone, IAEA, INDC(NDS)-0833, 2021). A site's number counts its element's sites in the structure's order.", "The gradients are those of the magnetic state, whose order, uneven filling of the orbitals or slight distortion can give a site a gradient or an asymmetry that the structure's symmetry forbids. Where it makes a site's atoms differ, the largest is given. An NQR line leaves out the hyperfine field of that order, which would split it.", "The remaining notes are on the crystal's structure and ground state.", "r²SCAN can give a metal moments that are too large, or that the real one lacks, and can choose the wrong order."], "caution": "Some of these results are doubtful; see the notes after them.", "values": {"sites": {"Ti": {"Vzz_1e21_V_per_m2": -1.43, "asymmetry": 0.85, "isotope": "49Ti", "quadrupole_coupling_size_MHz": 8.55, "highest_NQR_line_MHz": 1.69}, "V": {"Vzz_1e21_V_per_m2": -2.01, "asymmetry": 0.0, "isotope": "51V", "quadrupole_coupling_size_MHz": 2.53, "highest_NQR_line_MHz": 0.542}, "Mn1": {"Vzz_1e21_V_per_m2": 4.91, "asymmetry": 0.27, "isotope": "55Mn", "quadrupole_coupling_size_MHz": 39.2, "highest_NQR_line_MHz": 11.6}, "Mn2": {"Vzz_1e21_V_per_m2": -3.47, "asymmetry": 0.67, "isotope": "55Mn", "quadrupole_coupling_size_MHz": 27.7, "highest_NQR_line_MHz": 7.75}, "B": {"Vzz_1e21_V_per_m2": -0.29, "asymmetry": 0.33, "Vzz_axis": "along c", "isotope": "11B", "quadrupole_coupling_size_MHz": 0.289, "highest_NQR_line_MHz": 0.147}}}, "structure": {"cell": {"a": 8.732, "c": 3.003}, "sites": [["Ti", "4g", 0.167, 0.667, 0], ["V", "2a", 0, 0, 0], ["Mn", "2c", 0, 0.5, 0.5], ["Mn", "8j", 0.0699, 0.2134, 0.5], ["B", "4g", 0.3771, 0.8771, 0]], "relaxed_in": "r²SCAN", "starting_structure": "a calculated one from the Alexandria database"}, "ground_state": {"method": "r²SCAN", "program": "dft", "energy_above_hull_meV_per_atom": 61, "magnetic_order": "ferrimagnetic"}, "notes_on_the_results": {"notes": ["By Löwdin's projections, B's p orbital along the axis of Vzz holds 0.96 electrons, and the two across it 1.00 each on average. These counts move charge from anions to cations, so they compare only between sites with like neighbours, and to about 0.03 electron. In our tests an imbalance of under 0.2 electron followed the gradient poorly.", "At Ti, V, Mn1 and Mn2, a coarser mesh of k-points may change the gradient by up to a quarter, or by 0.04 × 10²¹ V/m² where it is small.", "Where the asymmetry is near 1, Vzz's sign and axis say little."]}, "run_times": {"this_property": ["r²SCAN single point with electric field gradients, 2 runs (20 atoms, spin-polarised): 58 s (352 k-points) and 2.4 min (832 k-points) on 16 vCPUs (Intel Xeon).", "r²SCAN single point (20 atoms, 352 k-points, spin-polarised): 80 s on 16 vCPUs (Intel Xeon).", "Together these used 75 vCPU-minutes."]}}